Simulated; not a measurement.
{"subject": "Diffusion of Rh along the Σ5 (310)[001] symmetric tilt boundary of Mo (bcc)", "series": ["Solutes and the host's own atoms diffusing along the Σ5 (310)[001] symmetric tilt boundary of Mo (bcc), in which the moving element changes", "Diffusion of Rh along grain boundaries of Mo (bcc), in which the boundary changes", "Diffusion of Rh along the Σ5 (310)[001] symmetric tilt boundary of metals, in which the host changes"], "method": "Plane-wave PAW r²SCAN, at a cutoff of 450 eV, with no spin–orbit coupling, zero-point energy, tunnelling or entropy. The periodic cell has 130 sites and one defect, 9.3 Å from its images. Its size is fixed, as are the atoms at its second boundary, 13.2 Å away. The perfect crystal's cell has 128 sites, and meshes that are about as dense. A learned potential proposed the defect's forms and the hops between them, some of several atoms at once, within about 4.5 Å of the boundary. An optimiser of ours then relaxed on r²SCAN's forces the forms that might be lowest, and the forms and saddles of the lowest routes, aiming at 0.03 eV/Å, on 5 k-points and with a Gaussian smearing of 0.25 eV. Those runs had no spin. It passed by those of the host's hops that the potential, corrected by the case's DFT results, put about 0.3 eV or more under their route's top. For some lesser hop it found only a path that stays under the route's top, and no saddle. Hops in which atoms pass from site to site in a ring round the cell were left out. Each relaxed hop was traced from end to end, in steps that move no atom by more than about 1 Å, so a short one may have no points but its ends and its top. No frequencies were calculated. Each energy is a single point on 26 k-points, with a search for lower electronic states, extrapolated from a smearing of 0.15 eV. There the program solves a few k-points and interpolates to the rest, and the search's trials take a coarser mesh. The other methods are such single points on r²SCAN's deciding structures, on 26 k-points, scaled to their own volume of Mo: PBEsol (360 eV, lengths × 0.9932) and RPBE (360 eV, lengths × 1.008). Lengths, charges and moments are r²SCAN's. A route is a chain of hops that carries Rh on without end, at least partly along the named direction, and its migration barrier is its highest point over that defect's lowest form. A guest and its vacancy or extra atom travel together, within about half the cell's width, so routes on which they part are left out. Each activation energy counts from the lowest state in its own cell, so where the boundary binds the mover it can have a higher one than the crystal and still carry more. An activation energy adds the cost of forming that defect from the lowest state of Rh in the same cell, with the host's atoms taken from or given to the perfect crystal.", "known_errors": "In random cases without a gap, a second search, twice as hard and on another potential, changed the easiest direction's value by 0.03 eV on average (2% of the mean value), and by over 0.1 eV in 4 of 32, and the other direction's by 0.02 eV on average (1% of the mean value), and by over 0.1 eV in 3 of 32. In tests, mostly of metals' grain boundaries, a new search in a cell of about twice the area changed the easiest direction's value by 0.15 eV on average (8% of the mean value), and by over 0.1 eV in 7 of 12, and the other direction's by 0.13 eV on average (6% of the mean value), and by over 0.1 eV in 3 of 11. One ordered boundary or interface at 0 K isn't a real one, which is more disordered and has many routes.", "lab_check": "This sort missed its lab check, of activation energies in metals. Differences between guests in one metal were off by 0.41 eV, or 148% of their measured size. Differences between metals' self-diffusion were off by 0.50 eV, or 54% of their measured size. Most guests' measurements are of the triple product, which includes segregation, and were compared with the route's top over the guest in the perfect crystal. The median of three of our higher-energy boundaries stood for a polycrystal. Each was taken in its easiest direction, though a real polycrystal needs the harder ones too.", "clean_boundary": {"method": "r²SCAN", "crystal": "bcc", "sigma": 5, "disorientation_deg": 36.87, "energy_J_m2": 1.835, "excess_volume_A": 0.24, "work_of_separation_J_m2": 4.91, "roomiest_hole_radius_A": 2.19, "roomiest_hole_radius_in_the_bulk_A": 1.76, "repeat_in_coincidence_cells": 1, "found_by": "A search of 1,734 trials on interatomic potentials, ranked by the learned PET-MAD, varied the grains' slide, the boundary's number of atoms and its repeat, at the crystal's composition. r²SCAN relaxed the lowest candidates, and this is the lowest of those that ended soundly, or the simplest that ties with it."}, "in_the_perfect_crystal": [{"defect": "Rh on a site", "searched": {"PET-MAD": {"starts": 5, "forms": 1}, "r²SCAN": {"forms": 1}}, "forms": [{"form": "A", "Rh": {"neighbours_A": {"Mo": [2.76, 2.76, 2.76, 2.76, 2.77, 2.77, 2.77, 2.77, 3.1, 3.1, 3.1, 3.11, 3.11, 3.11]}, "next_atom_beyond_those_A": 4.45, "Voronoi_volume_A3": 15.9, "from_the_nearest_Mo_site_A": 0.0, "Bader_charge_e": -0.96}, "over_the_lowest_form_eV": {"r²SCAN": 0.0}}], "lowest_form_over_the_lowest_state_of_Rh_here_eV": {"r²SCAN": 0.0, "PBEsol": 0.0, "RPBE": 0.0}}, {"defect": "Rh in place of Mo, with one Mo vacancy", "searched": {"PET-MAD": {"starts": 25, "forms": 6, "paths": 15}, "r²SCAN": {"forms": 2, "paths": 2, "further_tops_looked_at": 1}}, "forms": [{"form": "A", "Rh": {"neighbours_A": {"Mo": [2.73, 2.73, 2.73, 2.75, 2.76, 2.76, 2.76, 3.07, 3.08, 3.08, 3.13, 3.13, 3.13]}, "next_atom_beyond_those_A": 4.41, "Voronoi_volume_A3": 17.2, "from_the_nearest_Mo_site_A": 0.03, "Bader_charge_e": -0.92}, "emptiest_Mo_site_before_it_was_emptied": {"neighbours_A": {"Mo": [2.73, 2.73, 2.73, 2.73, 2.73, 2.73, 2.73, 2.73, 3.15, 3.15, 3.15, 3.15, 3.15, 3.15]}, "next_atom_beyond_those_A": 4.46, "Voronoi_volume_A3": 15.6}, "nearest_atom_to_that_site_now_A": 2.67, "Rh_to_that_A": 2.7, "over_the_lowest_form_eV": {"r²SCAN": 0.0}}, {"form": "B", "Rh": {"neighbours_A": {"Mo": [2.73, 2.73, 2.73, 2.73, 2.78, 2.78, 2.78, 2.78, 3.1, 3.1, 3.1, 3.11, 3.16]}, "next_atom_beyond_those_A": 4.4, "Voronoi_volume_A3": 16.2, "from_the_nearest_Mo_site_A": 0.03, "Bader_charge_e": -1.03}, "emptiest_Mo_site_before_it_was_emptied": {"neighbours_A": {"Mo": [2.73, 2.73, 2.73, 2.73, 2.73, 2.73, 2.73, 2.73, 3.15, 3.15, 3.15, 3.15, 3.15, 3.15]}, "next_atom_beyond_those_A": 4.46, "Voronoi_volume_A3": 15.6}, "nearest_atom_to_that_site_now_A": 2.71, "Rh_to_that_A": 3.12, "over_the_lowest_form_eV": {"r²SCAN": 0.4}}], "lowest_form_over_the_lowest_state_of_Rh_here_eV": {"r²SCAN": 2.57, "PBEsol": 2.52, "RPBE": 2.31}, "main_hops": [{"hop": 1, "between_forms": ["A", "A"], "atoms_that_move_A": [["Rh", 2.67]], "Rh_at_the_top": {"neighbours_A": {"Mo": [2.66, 2.66, 2.66, 2.66, 2.66, 2.66]}, "next_atom_beyond_those_A": 3.35, "Voronoi_volume_A3": 19.1, "Bader_charge_e": -0.73}, "top_over_its_two_ends_eV": {"r²SCAN": [0.95, 0.95]}, "top_over_the_lowest_form_eV": {"r²SCAN": 0.95}}, {"hop": 2, "between_forms": ["A", "B"], "atoms_that_move_A": [["Mo", 2.66]], "Mo_at_the_top": {"neighbours_A": {"Mo": [2.63, 2.63, 2.67, 2.68, 2.73], "Rh": [2.64]}, "next_atom_beyond_those_A": 3.27, "Voronoi_volume_A3": 19.2, "Bader_charge_e": 0.23}, "top_over_its_two_ends_eV": {"r²SCAN": [1.31, 0.91]}, "top_over_the_lowest_form_eV": {"r²SCAN": 1.31}}], "lowest_route_in_any_direction": {"hops_in_a_repeat": 5, "repeat_A": 2.74, "highest_hop": 2, "migration_barrier_eV": {"r²SCAN": 1.31, "PBEsol": 1.18, "RPBE": 1.15}}}, {"defect": "Rh as an interstitial, or on a site beside an interstitial Mo atom", "not_calculated": "The learned potential put this defect's forms, and any routes that it found, over 1 eV above another's."}], "at_the_boundary": [{"defect": "Rh on a site", "searched": {"PET-MAD": {"starts": 21, "forms": 5}, "r²SCAN": {"forms": 2}}, "forms": [{"form": "A", "Rh": {"height_A": 1.24, "neighbours_A": {"Mo": [2.51, 2.64, 2.66, 2.66, 2.76, 2.77, 3.02, 3.02, 3.06, 3.09, 3.15, 3.19]}, "next_atom_beyond_those_A": 3.45, "Voronoi_volume_A3": 16.4, "from_the_nearest_Mo_site_A": 0.11, "Bader_charge_e": -0.95}, "over_the_lowest_form_eV": {"r²SCAN": 0.0}}, {"form": "B", "Rh": {"height_A": 0.0, "neighbours_A": {"Mo": [2.59, 2.59, 2.77, 2.77, 2.92, 2.93, 2.97, 2.98, 3.11, 3.12]}, "next_atom_beyond_those_A": 3.27, "Voronoi_volume_A3": 17.4, "from_the_nearest_Mo_site_A": 0.23, "Bader_charge_e": -0.85}, "over_the_lowest_form_eV": {"r²SCAN": 0.08}}], "lowest_form_over_the_lowest_state_of_Rh_here_eV": {"r²SCAN": 0.0, "PBEsol": 0.0, "RPBE": 0.0}}, {"defect": "Rh in place of Mo, with one Mo vacancy", "not_calculated": "The learned potential put this defect's forms, and any routes that it found, over 1 eV above another's."}, {"defect": "Rh as an interstitial, or on a site beside an interstitial Mo atom", "searched": {"PET-MAD": {"starts": 156, "forms": 47, "paths": 676}, "r²SCAN": {"forms": 8, "paths": 5, "further_tops_looked_at": 7}}, "forms": [{"form": "A", "Rh": {"height_A": 0.0, "neighbours_A": {"Mo": [2.39, 2.39, 2.53, 2.53, 2.59, 2.59, 2.62, 2.62, 2.92]}, "next_atom_beyond_those_A": 3.73, "Voronoi_volume_A3": 13.3, "from_the_nearest_Mo_site_A": 1.92, "Bader_charge_e": -1.18}, "over_the_lowest_form_eV": {"r²SCAN": 0.0}}, {"form": "B", "Rh": {"height_A": 0.42, "neighbours_A": {"Mo": [2.42, 2.46, 2.53, 2.6, 2.61, 2.72, 2.83, 2.88, 2.9, 3.07]}, "next_atom_beyond_those_A": 3.48, "Voronoi_volume_A3": 14.6, "from_the_nearest_Mo_site_A": 1.42, "Bader_charge_e": -1.08}, "host_atoms_well_off_their_sites": 1, "over_the_lowest_form_eV": {"r²SCAN": 0.33}}, {"form": "C", "Rh": {"height_A": 1.34, "neighbours_A": {"Mo": [2.51, 2.53, 2.55, 2.63, 2.77, 2.79, 2.88, 2.98, 3.03, 3.06, 3.06, 3.25]}, "next_atom_beyond_those_A": 4.02, "Voronoi_volume_A3": 15.6, "from_the_nearest_Mo_site_A": 0.47, "Bader_charge_e": -0.98}, "Mo_atom_farthest_off_a_site": {"height_A": 0.52, "neighbours_A": {"Mo": [2.42, 2.46, 2.61, 2.62, 2.63, 2.7, 2.84, 2.91, 2.97, 2.99]}, "next_atom_beyond_those_A": 3.4, "Voronoi_volume_A3": 14.8, "from_the_nearest_Mo_site_A": 1.35}, "Rh_to_that_A": 4.64, "host_atoms_well_off_their_sites": 2, "over_the_lowest_form_eV": {"r²SCAN": 0.56}}, {"form": "D", "Rh": {"height_A": 1.14, "neighbours_A": {"Mo": [2.59, 2.68, 2.73, 2.78, 2.85, 2.9, 2.93, 3.1, 3.14, 3.15, 3.17, 3.18, 3.19]}, "next_atom_beyond_those_A": 3.91, "Voronoi_volume_A3": 17.3, "from_the_nearest_Mo_site_A": 0.17, "Bader_charge_e": -0.9}, "Mo_atom_farthest_off_a_site": {"height_A": 0.04, "neighbours_A": {"Mo": [2.41, 2.44, 2.49, 2.5, 2.77, 2.83, 2.88], "Rh": [2.9]}, "next_atom_beyond_those_A": 3.3, "Voronoi_volume_A3": 15.5, "from_the_nearest_Mo_site_A": 1.61}, "Rh_to_that_A": 2.9, "host_atoms_well_off_their_sites": 3, "over_the_lowest_form_eV": {"r²SCAN": 0.63}}], "lowest_form_over_the_lowest_state_of_Rh_here_eV": {"r²SCAN": 1.42, "PBEsol": 1.39, "RPBE": 1.33}, "main_hops": [{"hop": 1, "between_forms": ["B", "D"], "atoms_that_move_A": [["Mo", 2.41], ["Rh", 1.31], ["Mo", 0.89]], "Rh_at_the_top": {"height_A": 0.77, "neighbours_A": {"Mo": [2.53, 2.57, 2.64, 2.77, 2.88, 2.88, 2.9, 2.93, 2.94, 3.16]}, "next_atom_beyond_those_A": 3.32, "Voronoi_volume_A3": 16.5, "Bader_charge_e": -0.89}, "top_over_its_two_ends_eV": {"r²SCAN": [0.44, 0.14]}, "top_over_the_lowest_form_eV": {"r²SCAN": 0.76}}, {"hop": 2, "between_forms": ["D", "C"], "atoms_that_move_A": [["Mo", 1.89], ["Mo", 1.44], ["Mo", 1.18], ["Mo", 0.84]], "Mo_at_the_top": {"height_A": 0.98, "neighbours_A": {"Mo": [2.48, 2.51, 2.51, 2.53, 2.56, 2.65], "Rh": [2.7]}, "next_atom_beyond_those_A": 3.1, "Voronoi_volume_A3": 15.2, "Bader_charge_e": -0.07}, "top_over_its_two_ends_eV": {"r²SCAN": [0.32, 0.39]}, "top_over_the_lowest_form_eV": {"r²SCAN": 0.95}}], "lowest_route_along_[001]": {"hops_in_a_repeat": 7, "repeat_A": {"[001]": 1.58, "[1-30]": 4.98}, "highest_hop": 2, "migration_barrier_eV": {"r²SCAN": 0.95, "PBEsol": 0.9, "RPBE": 0.83}}, "lowest_route_along_[1-30]": {"hops_in_a_repeat": 7, "repeat_A": {"[001]": 1.58, "[1-30]": 4.98}, "highest_hop": 2, "migration_barrier_eV": {"r²SCAN": 0.95, "PBEsol": 0.9, "RPBE": 0.83}}}], "result": {"in the perfect crystal": {"carried_in_r²SCAN_by": "Rh in place of Mo, with one Mo vacancy", "activation_energy_eV": {"r²SCAN": 3.88, "PBEsol": 3.7, "RPBE": 3.46}}, "along [001]": {"carried_in_r²SCAN_by": "Rh as an interstitial, or on a site beside an interstitial Mo atom", "activation_energy_eV": {"r²SCAN": 2.37, "PBEsol": 2.29, "RPBE": 2.16}}, "along [1-30]": {"carried_in_r²SCAN_by": "Rh as an interstitial, or on a site beside an interstitial Mo atom", "activation_energy_eV": {"r²SCAN": 2.37, "PBEsol": 2.29, "RPBE": 2.16}}, "segregation_energy_eV_negative_if_bound": {"r²SCAN": -0.86, "PBEsol": -0.83, "RPBE": -0.8}, "easiest_top_over_the_lowest_state_in_the_perfect_crystal_eV": {"r²SCAN": 1.51, "PBEsol": 1.46, "RPBE": 1.36}, "easiest_direction_less_the_perfect_crystal_eV": {"r²SCAN": -1.51, "PBEsol": -1.42, "RPBE": -1.3}, "agreement": "The methods agree on the sign. In r²SCAN, PBEsol and RPBE the activation energy is lower along the boundary. They span 0.21 eV, or 14% of the largest.", "with_the_segregation_energy_counted": {"about": "That difference plus the segregation energy is the change in the activation energy of the flux of Rh, while it's dilute and in equilibrium with the perfect crystal. A strongly bound one soon fills its sites, and then gains less.", "easiest_direction_less_the_perfect_crystal_eV": {"r²SCAN": -2.37, "PBEsol": -2.25, "RPBE": -2.1}, "agreement": "The methods agree on the sign. In r²SCAN, PBEsol and RPBE that flux has a lower activation energy along the boundary. They span 0.27 eV, or 11% of the largest."}, "log10_rates": {"about": "The common logarithm of (kT/h) exp(−E/kT), per second, with that activation energy as E. The prefactor is assumed, and entropies and correlation are left out, so it may be off by a few powers of ten.", "at_100_C": {"easiest direction": {"r²SCAN": -19.1, "PBEsol": -18.0, "RPBE": -16.3, "spread": 2.8}, "perfect crystal": {"r²SCAN": -39.5, "PBEsol": -37.1, "RPBE": -33.8, "spread": 5.7}}, "at_400_C": {"easiest direction": {"r²SCAN": -4.6, "PBEsol": -4.0, "RPBE": -3.0, "spread": 1.6}, "perfect crystal": {"r²SCAN": -15.9, "PBEsol": -14.6, "RPBE": -12.8, "spread": 3.1}}}}, "structures": {"of": "Rh as an interstitial, or on a site beside an interstitial Mo atom, at the boundary, relaxed in r²SCAN", "cell_A": [[7.8769, 4.9818, 0.0], [-7.8769, 4.9818, 0.0], [0.0, 0.0, 26.3914]], "boundary_at_z_A": 13.2, "symbols": "Mo Mo Mo Mo Mo Mo Mo Mo Mo Mo Mo Mo Mo Mo Mo Mo Mo Mo Mo Mo Mo Mo Mo Mo Mo Mo Mo Mo Mo Mo Mo Mo Mo Mo Mo Mo Mo Mo Mo Mo Mo Mo Mo Mo Mo Mo Mo Mo Mo Mo Mo Mo Mo Mo Mo Mo Mo Mo Mo Mo Mo Mo Mo Mo Mo Mo Mo Mo Mo Mo Mo Mo Mo Mo Mo Mo Mo Mo Mo Mo Mo Mo Mo Mo Mo Mo Mo Mo Mo Mo Mo Mo Mo Mo Mo Mo Mo Mo Mo Mo Mo Mo Mo Mo Mo Mo Mo Mo Mo Mo Mo Mo Mo Mo Mo Mo Mo Mo Mo Mo Mo Mo Mo Mo Mo Mo Mo Mo Mo Mo Rh", "lowest_form_A": [[-3.15, 9.43, 0.0], [-3.57, 6.48, 1.19], [-2.73, 6.48, 25.2], [0.0, 9.43, 0.0], [-0.42, 6.48, 1.19], [0.42, 6.48, 25.2], [1.58, 4.44, 0.0], [1.15, 1.5, 1.19], [2.0, 1.5, 25.2], [3.15, 9.43, 0.0], [2.73, 6.48, 1.19], [3.57, 6.48, 25.2], [6.3, 9.43, 0.0], [5.88, 6.48, 1.19], [6.72, 6.48, 25.2], [-1.88, 8.48, 2.1], [-1.9, 5.47, 3.1], [-3.46, 7.48, 4.09], [-1.87, 9.46, 5.07], [-1.87, 6.47, 6.06], [-3.44, 8.47, 7.05], [-3.43, 5.49, 8.06], [-1.84, 7.46, 9.03], [-0.27, 9.47, 10.03], [-3.39, 6.44, 11.05], [-1.89, 8.46, 11.96], [-1.61, 5.56, 13.2], [-1.2, 8.43, 14.41], [-2.89, 6.48, 15.35], [-2.86, 9.48, 16.35], [-1.29, 7.48, 17.36], [-2.88, 5.49, 18.35], [-2.86, 8.48, 19.33], [-1.28, 6.48, 20.34], [-1.27, 9.46, 21.32], [-2.84, 7.48, 22.3], [-4.4, 5.47, 23.3], [-1.27, 8.48, 24.29], [1.27, 8.48, 2.1], [1.25, 5.47, 3.1], [-0.3, 7.48, 4.09], [1.28, 9.46, 5.07], [1.28, 6.48, 6.07], [-0.29, 8.47, 7.07], [-0.28, 5.48, 8.07], [1.3, 7.47, 9.05], [2.87, 9.47, 10.04], [-0.26, 6.45, 11.07], [1.2, 8.45, 11.99], [1.58, 5.42, 13.19], [1.95, 8.45, 14.41], [0.3, 6.48, 15.33], [0.28, 9.47, 16.35], [1.86, 7.47, 17.34], [0.29, 5.49, 18.34], [0.29, 8.48, 19.32], [1.87, 6.48, 20.33], [1.88, 9.46, 21.33], [0.31, 7.48, 22.3], [-1.25, 5.47, 23.3], [1.88, 8.48, 24.3], [2.84, 3.5, 2.1], [2.83, 0.49, 3.09], [1.27, 2.5, 4.1], [2.85, 4.48, 5.07], [2.86, 1.49, 6.06], [1.28, 3.5, 7.07], [1.3, 0.49, 8.03], [2.88, 2.48, 9.01], [4.51, 4.54, 9.95], [1.3, 1.44, 10.92], [3.12, 3.63, 11.75], [3.21, 0.45, 13.19], [3.63, 3.52, 14.41], [1.85, 1.45, 15.47], [1.86, 4.49, 16.34], [3.43, 2.5, 17.35], [1.86, 0.49, 18.36], [1.87, 3.5, 19.32], [3.44, 1.5, 20.33], [3.45, 4.48, 21.32], [1.88, 2.5, 22.3], [0.32, 0.49, 23.3], [3.46, 3.5, 24.3], [4.42, 8.48, 2.1], [4.4, 5.47, 3.09], [2.84, 7.48, 4.1], [4.43, 9.46, 5.08], [4.43, 6.48, 6.06], [2.86, 8.47, 7.07], [2.86, 5.49, 8.05], [4.44, 7.48, 9.03], [6.01, 9.48, 10.04], [2.86, 6.48, 11.06], [4.35, 8.43, 11.98], [4.76, 5.57, 13.19], [5.04, 8.45, 14.44], [3.42, 6.45, 15.32], [3.42, 9.47, 16.36], [4.99, 7.46, 17.36], [3.44, 5.48, 18.32], [3.44, 8.47, 19.33], [5.02, 6.47, 20.33], [5.03, 9.46, 21.32], [3.46, 7.48, 22.3], [1.9, 5.47, 23.3], [5.03, 8.48, 24.3], [7.57, 8.48, 2.1], [7.56, 5.47, 3.09], [6.0, 7.48, 4.09], [7.58, 9.47, 5.08], [7.58, 6.48, 6.06], [6.01, 8.48, 7.06], [6.03, 5.49, 8.04], [7.6, 7.48, 9.04], [9.17, 9.47, 10.05], [6.04, 6.48, 11.04], [7.4, 8.5, 11.99], [7.82, 5.43, 13.2], [7.92, 8.61, 14.65], [6.55, 6.44, 15.34], [6.52, 9.52, 16.44], [8.15, 7.47, 17.39], [6.58, 5.49, 18.34], [6.59, 8.47, 19.34], [8.17, 6.47, 20.34], [8.18, 9.46, 21.32], [6.61, 7.48, 22.3], [5.05, 5.47, 23.3], [8.18, 8.48, 24.3], [1.58, 2.5, 13.19]], "top_of_the_easiest_route_A": [[-3.15, 9.43, 0.0], [-3.57, 6.48, 1.19], [-2.73, 6.48, 25.2], [0.0, 9.43, 0.0], [-0.42, 6.48, 1.19], [0.42, 6.48, 25.2], [1.58, 4.44, 0.0], [1.15, 1.5, 1.19], [2.0, 1.5, 25.2], [3.15, 9.43, 0.0], [2.73, 6.48, 1.19], [3.57, 6.48, 25.2], [6.3, 9.43, 0.0], [5.88, 6.48, 1.19], [6.72, 6.48, 25.2], [-1.9, 8.48, 2.1], [-1.92, 5.48, 3.09], [-3.49, 7.5, 4.09], [-1.92, 9.48, 5.07], [-1.92, 6.5, 6.05], [-3.5, 8.51, 7.07], [-3.51, 5.51, 8.04], [-1.94, 7.51, 9.0], [-0.34, 9.54, 9.99], [-3.5, 6.49, 11.0], [-1.89, 8.56, 11.91], [-1.78, 5.6, 13.09], [-0.91, 8.36, 14.31], [-2.69, 6.29, 15.5], [-2.81, 9.39, 16.26], [-1.19, 7.45, 17.35], [-2.82, 5.45, 18.38], [-2.8, 8.45, 19.31], [-1.23, 6.46, 20.34], [-1.23, 9.45, 21.31], [-2.81, 7.47, 22.29], [-4.38, 5.46, 23.3], [-1.25, 8.47, 24.3], [1.26, 8.48, 2.1], [1.23, 5.48, 3.09], [-0.34, 7.49, 4.09], [1.24, 9.49, 5.07], [1.23, 6.5, 6.06], [-0.35, 8.5, 7.04], [-0.36, 5.51, 8.02], [1.24, 7.51, 9.01], [2.81, 9.51, 10.03], [-0.41, 6.56, 10.9], [1.18, 8.56, 11.93], [2.67, 4.64, 14.18], [2.05, 8.33, 14.37], [0.38, 6.33, 15.41], [0.39, 9.44, 16.31], [1.93, 7.46, 17.39], [0.34, 5.46, 18.4], [0.35, 8.46, 19.32], [1.92, 6.45, 20.35], [1.92, 9.45, 21.31], [0.34, 7.47, 22.3], [-1.23, 5.46, 23.3], [1.9, 8.48, 24.29], [2.83, 3.5, 2.1], [2.81, 0.5, 3.09], [1.24, 2.51, 4.09], [2.81, 4.5, 5.07], [2.81, 1.52, 6.06], [1.23, 3.52, 7.06], [1.23, 0.54, 8.05], [2.8, 2.52, 9.02], [4.36, 4.54, 10.05], [1.24, 1.54, 11.02], [2.72, 3.49, 11.89], [3.09, 0.46, 13.15], [4.29, 2.77, 13.78], [1.92, 1.53, 15.26], [1.89, 4.45, 16.56], [3.51, 2.47, 17.3], [1.92, 0.49, 18.31], [1.93, 3.45, 19.36], [3.5, 1.48, 20.31], [3.5, 4.46, 21.32], [1.92, 2.48, 22.3], [0.35, 0.48, 23.3], [3.48, 3.49, 24.3], [4.41, 8.48, 2.09], [4.38, 5.48, 3.09], [2.81, 7.5, 4.09], [4.38, 9.48, 5.07], [4.38, 6.5, 6.06], [2.8, 8.5, 7.06], [2.8, 5.52, 8.06], [4.37, 7.49, 9.04], [5.93, 9.49, 10.04], [2.79, 6.5, 11.08], [4.32, 8.43, 11.98], [4.96, 5.6, 13.26], [5.18, 8.46, 14.4], [3.58, 6.53, 15.51], [3.49, 9.45, 16.34], [5.1, 7.44, 17.38], [3.53, 5.46, 18.38], [3.51, 8.46, 19.34], [5.08, 6.45, 20.34], [5.07, 9.45, 21.33], [3.49, 7.47, 22.3], [1.92, 5.46, 23.31], [5.05, 8.47, 24.3], [7.56, 8.48, 2.1], [7.53, 5.48, 3.09], [5.96, 7.49, 4.09], [7.54, 9.48, 5.07], [7.53, 6.5, 6.06], [5.95, 8.5, 7.06], [5.95, 5.52, 8.04], [7.52, 7.52, 9.02], [9.06, 9.52, 10.05], [6.0, 6.52, 11.03], [7.45, 8.48, 12.01], [7.93, 5.6, 13.22], [0.91, 5.87, 12.85], [6.64, 6.38, 15.36], [6.66, 9.39, 16.43], [8.22, 7.41, 17.35], [6.65, 5.44, 18.32], [6.66, 8.43, 19.35], [8.22, 6.45, 20.32], [8.22, 9.44, 21.33], [6.64, 7.46, 22.3], [5.07, 5.46, 23.3], [8.2, 8.47, 24.3], [8.11, 8.49, 14.45]]}, "run_times": ["search for forms and paths on the learned potential PET-MAD, 13 runs (127 to 131 atoms): 1 to 4,445 s each on 8 vCPUs (AMD EPYC 9755).", "search for forms and paths on the learned potential PET-MAD, 2 runs (129 to 131 atoms): 1,420 to 3,599 s each on 16 vCPUs (AMD EPYC 9755).", "force constants on the learned potential PET-MAD, from which DFT's optimiser starts, 6 runs (130 to 131 atoms): 50 to 209 s each on 8 vCPUs (AMD EPYC 9755).", "r²SCAN relaxations of forms, paths and saddles in the DFT code, 8 runs (130 to 131 atoms): 25 to 236 s each on one H100.", "r²SCAN single point, with a search for lower electronic states, in the DFT code, 13 runs (127 to 131 atoms): 34 to 69 s each on one H100.", "PBEsol stresses of the perfect crystal, for its lattice, in the DFT code (1 atoms): 5 s on 16 vCPUs (AMD EPYC).", "PBEsol single point, with a search for lower electronic states, in the DFT code, 7 runs (127 to 131 atoms): 21 to 30 s each on one H100.", "RPBE stresses of the perfect crystal, for its lattice, in the DFT code (1 atoms): 4 s on 16 vCPUs (AMD EPYC).", "RPBE single point, with a search for lower electronic states, in the DFT code, 7 runs (127 to 131 atoms): 19 to 26 s each on one H100.", "r²SCAN single point, with a search for lower electronic states, in the DFT code, 2 runs (128 to 130 atoms): 265 to 606 s each on 16 vCPUs (AMD EPYC).", "r²SCAN relaxations of forms, paths and saddles in the DFT code, 5 runs (127 to 128 atoms): 429 to 1,206 s each on 8 vCPUs (AMD EPYC 9755).", "PBEsol single point, with a search for lower electronic states, in the DFT code (128 atoms): 26 s on one H200.", "RPBE single point, with a search for lower electronic states, in the DFT code (128 atoms): 15 s on one H200."]}